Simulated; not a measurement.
{"series": "The resistance of the (11-23) twin boundary in WC type conductors", "what_changes": "the conductor, and with it any crystal structure and the boundary's lowest form, such as which element lies on its plane", "about": "These values are gathered from the members' own records, and the series may have further members that aren't given here. A pair of members is compared in the methods that have both. The methods disagree on it if two put it in opposite orders, each by more than any stated margin, and it's otherwise too close to tell if one is within that margin. Signs are counted likewise. A percentage is null where the mean size is within the margin. Agreement between methods doesn't show that they're right.", "quantities": [{"quantity": "the specific resistance at 300 K, in fΩ m²", "methods_and_checks": [{"for": ["MoP (WC type)"], "about": "Landauer transmission from plane-wave DFT, in r²SCAN, PBEsol and LAK (the meta-GGA of Lebeda, Aschebrock and Kümmel), across one flat, ordered boundary that r²SCAN relaxed from potentials' proposals. The resistance leaves out the perfect crystals' ballistic one. We found no usable measurement of the resistance of a boundary or fault in such a compound. On elemental metals' clean boundaries this method missed its lab check, as in earlier studies, since real polycrystals resisted up to several times as much."}, {"for": ["TaN (WC type)"], "about": "Landauer transmission from plane-wave DFT, in r²SCAN, PBEsol and LDA, across one flat, ordered boundary that r²SCAN relaxed from potentials' proposals. The resistance leaves out the perfect crystals' ballistic one. We found no usable measurement of the resistance of a boundary or fault in such a compound. On elemental metals' clean boundaries this method missed its lab check, as in earlier studies, since real polycrystals resisted up to several times as much."}, {"for": ["WC (WC type)"], "about": "Landauer transmission from plane-wave DFT, in r²SCAN, PBEsol, LAK (the meta-GGA of Lebeda, Aschebrock and Kümmel) and PBEsol+SOC (with spin–orbit coupling), across one flat, ordered boundary that r²SCAN relaxed from potentials' proposals. The resistance leaves out the perfect crystals' ballistic one. We found no usable measurement of the resistance of a boundary or fault in such a compound. On elemental metals' clean boundaries this method missed its lab check, as in earlier studies, since real polycrystals resisted up to several times as much."}], "members": [{"member": "MoP (WC type)", "r²SCAN": 1.65, "PBEsol": 1.58, "LAK": 1.72}, {"member": "TaN (WC type)", "note": "In r²SCAN, PBEsol and LDA: a crystal has few channels. In LDA: the program warned of lost moment.", "r²SCAN": 52.2, "PBEsol": 28.8, "LDA": 26.9}, {"member": "WC (WC type)", "r²SCAN": 10.7, "PBEsol": 8.93, "LAK": 13.5, "PBEsol+SOC": 9.06}], "agreement": {"margin": 0.02, "all methods": {"on_each_member's_sign": {"agree": 3, "disagree": 0}, "on_each_pair's_order": {"agree": 3, "disagree": 0}}, "PBEsol against r²SCAN": {"on_each_member's_sign": {"agree": 3, "disagree": 0}, "on_each_pair's_order": {"agree": 3, "disagree": 0}, "mean_difference": -8.41, "mean_absolute_difference_as_percent_of_the_mean_size": 39.1, "mean_absolute_difference_in_changes_between_members_as_percent_of_their_mean_size": 46.2}, "LAK against r²SCAN": {"on_each_member's_sign": {"agree": 2, "disagree": 0}, "on_each_pair's_order": {"agree": 1, "disagree": 0}, "mean_difference": 1.44, "mean_absolute_difference_as_percent_of_the_mean_size": 23.2, "mean_absolute_difference_in_changes_between_members_as_percent_of_their_mean_size": 30.2}}}]}